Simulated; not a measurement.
{"formula": "La6CSe3S2", "space_group": "C2/m", "property": "Bader charges", "method": {"name": "r²SCAN+rVV10, with Bader's analysis of the density", "program": "our DFT code", "known_error": "In our tests on over 100 crystals, our DFT code's and VASP's mean charges of an element differed by 0.01 e in the median, and by about 0.3 e at most, in perchlorates, where our DFT code's match a calculation with all the electrons."}, "notes": ["A Bader charge is not an oxidation state: in a salt it's usually smaller, and in an alloy it also counts how the atoms share the space.", "Our own script averages the atoms' charges, and gives any maximum of the density on a bond between two like atoms of a non-metal or metalloid to those atoms.", "Electrons between the atoms, as in an electride, count as an atom's unless the density has a maximum there."], "values": {"mean_charges_e": {"La": 1.58, "C": -2.15, "Se": -1.42, "S": -1.55}, "mean_basin_volumes_Å3": {"La": 22.7, "C": 22.2, "Se": 32.7, "S": 27.8}}, "structure": {"cell": {"a": 7.211, "b": 12.483, "c": 7.345, "beta": 109.1}, "sites": [["La", "4i", 0.2369, 0, 0.7755], ["La", "8j", 0.2297, 0.156, 0.2213], ["C", "2a", 0, 0, 0], ["Se", "2d", 0, 0.5, 0.5], ["Se", "4h", 0, 0.1723, 0.5], ["S", "4g", 0, 0.3341, 0]], "relaxed_in": "r²SCAN+rVV10", "starting_structure": "a calculated one from the Alexandria database"}, "ground_state": {"method": "r²SCAN+rVV10", "program": "our DFT code", "energy_above_hull_meV_per_atom": 0, "magnetic_order": "none"}, "run_times": {"this_property": ["Our DFT code, r²SCAN+rVV10 single point with Bader charges (12 atoms, 288 k-points): 27 s on 16 vCPUs (AMD EPYC)."]}}